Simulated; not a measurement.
{"formula": "HgAl2Se4", "space_group": "I-4", "property": "point defect", "of": {"defect": "Hg vacancy"}, "method": {"name": "r²SCAN supercell at one k-point, searched from several starting structures in PBEsol, corrected for its size, and set against HSE06's band edges", "program": "VASP 6.6.1, with our DFT code for the band edges and the permittivity, and pydefect 0.10.1 for the correction", "known_error": "This sort of defect wasn't checked systematically, but donors' levels deeper than 0.1 eV were 0.4 eV from measured ones on average, and anion vacancies' 0.6 eV, and localised holes were up to 0.8 eV too deep; formation energies were 0.5 eV off for Schottky and Frenkel pairs, nearly all in halides, and a like calculation of neutral oxygen vacancies was 0.8 eV off."}, "notes": ["Charges from +4 to −2 were calculated, in a supercell of 56 atoms whose images lie 11.6 Å apart. There, at one mean-value k-point, away from Γ, VASP relaxed 48 defect structures with PBEsol, and then, with r²SCAN, the best at each charge that the defect held. A relaxation stops, often at its first step in the second functional, once it is predicted to gain under 4 meV more in the first or 8 meV in the second, and that gain is counted. One that runs out of steps may have up to 50 meV left. The size correction (after Kumagai and Oba) uses a static permittivity of 10.0 to 11.5 by axis.", "At a charge of 0 or above, the vacancy's holes can bond the anions around it in many ways. So further starting structures brought those anions together, or moved one towards the empty site. The most promising new structures, if any, were also relaxed in r²SCAN, and count where it finds them clearly lower. A still lower one isn't ruled out.", "The remaining notes are on the crystal's structure and ground state.", "The gap in r²SCAN is typically 20 to 30% too narrow, by our tests.", "With spin–orbit coupling a gap in r²SCAN is usually too narrow, so it needn't be nearer the real one than the gap without."], "caution": "Some of these results are doubtful; see the notes after them.", "values": {"host_band_gap_eV": 2.41, "stable_charges": [2, -1, -2], "further_charges_may_be_stable": true, "transition_levels": [{"charges": "+2/-1", "above_valence_band_eV": null, "below_conduction_band_eV": null}, {"charges": "-1/-2", "above_valence_band_eV": 1.3, "below_conduction_band_eV": 1.11, "kind": "hole localised at the defect"}], "formation_energy_with_fermi_level_at_valence_band_top_eV": {"+4": 1.13, "+3": 0.7, "+2": 0.66, "0": 2.13, "-1": 2.53, "-2": 3.82}, "formation_energy_with_fermi_level_in_mid_gap_eV": 1.32, "growth_for_these_energies": {"favours_the_defect": "most", "chemical_potentials_from_elements_at_0_K_eV": {"Hg": -0.77}, "in_equilibrium_with": ["elemental Se", "solid Al₂Se₃ from the Materials Project"]}, "opposite_growth": {"chemical_potentials_from_elements_at_0_K_eV": {"Hg": 0.0}, "in_equilibrium_with": ["elemental Hg"], "adds_to_formation_energy_eV": 0.77}, "unpaired_electrons": {"+2": 0, "-1": 1, "-2": 0}, "capture_of_a_carrier": {"charge_before": -1, "captures": "electron", "zero_phonon_line_eV": 1.11, "relaxation_energy_eV": 0.31, "mean_phonon_energy_meV": 40, "huang_rhys_factor": 7.8, "classical_barrier_to_nonradiative_capture_eV": 0.52, "emission_peak_if_radiative_eV": 0.81, "emission_width_at_300_K_eV": 0.32}}, "structure": {"cell": {"a": 5.811, "c": 10.819}, "sites": [["Hg", "2a", 0, 0, 0], ["Al", "2b", 0, 0, 0.5], ["Al", "2c", 0, 0.5, 0.25], ["Se", "8g", 0.2279, 0.2307, 0.6377]], "relaxed_in": "r²SCAN", "starting_structure": "a measured one from the Crystallography Open Database"}, "ground_state": {"method": "r²SCAN", "program": "our DFT code", "energy_above_hull_meV_per_atom": 0, "magnetic_order": "none"}, "notes_on_the_results": {"notes": ["Aligned by the mean electrostatic potential, HSE06's valence-band top lies 0.31 eV below r²SCAN's, and its conduction-band bottom 0.17 eV above r²SCAN's, whose gap is 1.93 eV with the supercell's settings. These values leave out spin–orbit coupling, which narrows the ground state's gap by 0.12 eV. Unless it is said below, a deep level stays put while those edges move, so its depth changes by that edge's shift.", "The level (+2/−1) isn't settled, since if the localised hole comes out too deep, it comes out too near the valence band. The crossing (+2/−2) doesn't depend on that, and lies 0.79 eV above the valence-band top. At the level (−1/−2) the hole is localised on a single Se (one with 2 Al neighbours). Its energy is taken from the orbital that it empties, in the distorted cell with that orbital filled, since r²SCAN would spread it out, and moves with the valence-band top from r²SCAN to HSE06.", "At a charge of −2, its 4 nearest Se (at first 2.68 Å away) move about 0.2 Å inwards. At a charge of +2, one Se atom nearby moves 3.3 Å, into the empty site, and then has 3 Se at 2.47 to 2.71 Å. At a charge of −1 the defect has the localised hole. 65% of its orbital is on one Se, with 11% on another Se nearby. The first Se's 2 bonds to Al, of 2.33 Å, lengthen by 0.11 Å.", "At a charge of 0 it or the atoms near it can rearrange, but the best such structure that was found misses being stable by 0.22 eV where it comes nearest: one Se atom nearby moves 1.0 Å, and then has 1 Se at 2.41 Å and 1 Al at 2.42 Å, while one other Se atom moves 0.9 Å towards the site.", "At a charge of −1 the defect can capture an electron from the conduction-band bottom, which frees 1.11 eV. The atoms then move, by 3.0 amu^½ Å in mass-weighted distance, and give 0.31 eV to phonons, so the emission peaks at 0.81 eV. Of that relaxation, 0.08 eV is the correction for the cell's size, mostly for the ions' polarisation beyond it. The motion and its forces are only those within the cell. By the forces that set off that motion, the phonons' mean energy is 40 meV, and so the Huang–Rhys factor is 7.8. That makes the band 0.26 eV wide at half its height in the cold, and 0.32 eV at 300 K. The two states' parabolas cross 0.52 eV up, which is the classical barrier to capture without light. Any error in HSE06's gap passes into these energies. Stiff modes rule the phonons' mean energy, so the Huang–Rhys factor is a lower bound. In our tests in GaN, this method's emission peaks were 0.15 to 0.9 eV too low.", "With the Fermi level at the valence-band top, Al on Hg's site and a distant vacancy of Al together cost 1.9 eV less, so there this vacancy may turn into such a pair. By this method a hole also traps itself in the perfect crystal, by 0.24 eV, so no more than the rest of its depth binds it to the defect.", "These numbers aren't settled, and are only for information. With the Fermi level at the valence-band top, the formation energy came out at 1.55 eV at a charge of +1. Counted from the valence-band top, the runs put the level (+2/−1) at 0.62 eV.", "With the Fermi level less than 0.50 eV below the conduction-band bottom its energy is below zero, so it would form until it had pushed the Fermi level back.", "The size correction reaches 1.8 eV, so the energy at a charge of +4 is less sure. At a charge of +2 it has in effect become Se on Hg's site beside a vacancy of Se. No barrier to that change was calculated, so a plain vacancy may persist, with other levels. Only the nearest neighbours are listed, so longer bonds may be left out. HSE06 often makes so wide a gap too narrow, by a few tenths of an eV or, in the widest, by over 2 eV, so levels may lie further from one edge or both than is given, and one just inside the true gap may be missed. The edges' error also passes into the formation energies of charged states, and of those with a shallow or localised carrier.", "The remaining notes are on the crystal's structure and ground state.", "Learned potentials relaxed some other structures of this formula and put them higher, and DFT didn't calculate them, so one may still be lower."]}, "run_times": {"this_property": ["Our DFT code, r²SCAN single point (7 atoms, 4×4×4 k-mesh): 8 s on 4 vCPUs (Intel Xeon).", "Our DFT code, HSE06 single point with band energies (7 atoms, 4×4×4 k-mesh, bands at 1 k-point): 36 s on 16 vCPUs (Intel Xeon).", "Our DFT code, r²SCAN single point with band energies (7 atoms, 5×5×5 k-mesh, bands at 4 k-points): 9 s on 4 vCPUs (Intel Xeon).", "Our DFT code, r²SCAN DFPT Γ-point phonons, permittivity and Born charges with their ground state (7 atoms, 75 k-points, 7×7×7 k-mesh for the density and further k-points of its own for the field's response): 49 s on 16 vCPUs (AMD EPYC).", "pydefect, finite-size charge corrections, 55 runs: 2 to 4 s each on 4 vCPUs, summing to 2.5 min.", "Its runs, timed or not, include those on the perfect crystal, and any on an element, but not those behind its hull of competing phases."]}}